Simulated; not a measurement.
{"formula": "V2Au3Sb4", "space_group": "P6_3/mmc", "property": "electric field gradients and quadrupole couplings", "method": {"name": "r²SCAN", "program": "dft", "known_error": "These runs use the DFT code's usual PAW data, as the ground state did."}, "notes": ["The gradients are for atoms at rest. Vzz is the tensor's principal value of largest size. A coupling is the size of eQVzz/h, for the isotope's tabulated quadrupole moment Q (Stone, IAEA, INDC(NDS)-0833, 2021). A site's number counts its element's sites in the structure's order.", "Spin–orbit coupling is left out, which can move the gradients at and beside Au and Sb. In our tests it moved some heavy elements' by next to nothing, and Bi's in Bi₂Se₃ by over half.", "The remaining notes are on the crystal's structure and ground state.", "r²SCAN can give a metal moments that are too large, or that the real one lacks, and can choose the wrong order."], "caution": "The crystal's structure or ground state is in some doubt; see the notes after the results.", "structure": {"cell": {"a": 8.891, "c": 5.574}, "sites": [["V", "2a", 0, 0, 0], ["V", "2c", "1/3", "2/3", 0.25], ["Au", "6g", 0.5, 0, 0], ["Sb", "2d", "1/3", "2/3", 0.75], ["Sb", "6h", 0.1529, 0.3058, 0.25]], "relaxed_in": "r²SCAN", "starting_structure": "a guess, made by putting other elements into another crystal's structure, and relaxing or resizing it with learned potentials"}, "values": {"sites": {"V1": {"Vzz_1e21_V_per_m2": -2.8, "asymmetry": 0.0, "isotope": "51V", "quadrupole_coupling_size_MHz": 3.52, "highest_NQR_line_MHz": 0.755}, "V2": {"Vzz_1e21_V_per_m2": -1.47, "asymmetry": 0.0, "isotope": "51V", "quadrupole_coupling_size_MHz": 1.85, "highest_NQR_line_MHz": 0.396}, "Au": {"Vzz_1e21_V_per_m2": 17.5, "asymmetry": 0.59, "Vzz_axis": "at right angles to c", "isotope": "197Au", "quadrupole_coupling_size_MHz": 231, "highest_NQR_line_MHz": 122}, "Sb1": {"Vzz_1e21_V_per_m2": -35.3, "asymmetry": 0.0, "isotope": "121Sb", "quadrupole_coupling_size_MHz": 463, "highest_NQR_line_MHz": 139}, "Sb2": {"Vzz_1e21_V_per_m2": 38.0, "asymmetry": 0.74, "isotope": "121Sb", "quadrupole_coupling_size_MHz": 499, "highest_NQR_line_MHz": 138}}}, "ground_state": {"method": "r²SCAN", "program": "dft", "energy_above_hull_meV_per_atom": 62, "magnetic_order": "ferrimagnetic"}, "notes_on_the_results": {"notes": ["By Löwdin's projections in the DFT code, Au's d orbitals hold 9.68 electrons, and dxy + dx²−y² − (dxz + dyz)/2 − dz² is −0.05, with z along the axis of Vzz. These counts move charge from anions to cations, so they compare only between sites with like neighbours, and to about 0.03 electron. A positive imbalance makes Vzz more positive, but uneven p orbitals, which aren't counted, often outweigh it.", "The gradient at Au is less sure than the known error says. Those of linear gold(I) were 11 to 38% too small, and those of square-planar gold(III) up to 1.9 mm/s off, most of all where the measured one is near zero.", "At V1, V2, Sb1 and Sb2, a coarser mesh of k-points may change the gradient by up to a quarter, or by 0.04 × 10²¹ V/m² where it is small.", "The gradients are those of the magnetic state, whose order, uneven filling of the orbitals or slight distortion can give a site a gradient or an asymmetry that the structure's symmetry forbids. Where it makes a site's atoms differ, the largest is given. Vzz runs from +14.9 to +17.5 at Au, from −2.80 to −1.62 at V1 and from −1.47 to −1.14 at V2. An NQR line leaves out the hyperfine field of that order, which would split it.", "The remaining notes are on the crystal's structure and ground state.", "In its magnetic order, a distortion shifts atoms by up to 0.03 Å, which is averaged out in the structure that is given."]}, "run_times": {"this_property": ["r²SCAN single point with electric field gradients (36 atoms, 144 k-points, spin-polarised): 4.5 min on 16 vCPUs (Intel Xeon).", "r²SCAN single point with electric field gradients on a coarser k-mesh as a check (36 atoms, 100 k-points, spin-polarised): 1.8 min on 16 vCPUs (Intel Xeon).", "r²SCAN single point (36 atoms, 144 k-points, spin-polarised): 6.3 min on 16 vCPUs (Intel Xeon).", "Together these used 3.4 vCPU-hours."]}}